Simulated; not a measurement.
{"series": "Capture at the (+4/+3) level of Ge on an anion's site, in several hosts", "what_changes": "the host", "about": "These values are gathered from the members' own records, and the series may have further members that aren't given here. A pair of members is compared in the methods that have both. The methods disagree on it if two put it in opposite orders, each by more than any stated margin, and it's otherwise too close to tell if one is within that margin. Signs are counted likewise. A percentage is null where the mean size is within the margin. Agreement between methods doesn't show that they're right.", "quantities": [{"quantity": "the level above the valence band, in eV", "methods_and_checks": ["DFT, in supercells of 120 to 224 sites, with the screened hybrid HSE06, r²SCAN with 1/ε∞ of exact exchange (DD-r²SCAN), the middle-range hybrid HISS and plain r²SCAN. Each has its own band edges and its own curves, along the line between the two charges' minima. A small v is a vacancy. HSE06's levels passed their lab check, missing 55 measured ones, mostly in Si, Ge and GaN, by 0.13 eV on average (10% of the gap), while HISS's and r²SCAN's failed it. HSE06's differences within a host missed by 0.14 eV, nearly their own mean size, its only three in oxides were about 0.4 eV too shallow, and no gate oxide or silicon nitride was checked."], "members": [{"member": "Ge_N in wurtzite GaN", "note": "+4 is never the stable charge. +3 is never the stable charge. Its own record has further notes. In Ge_N(+4), Ge has left its site. It's outside the gap in r²SCAN. The search for starts, in HSE06 or r²SCAN, met a state well under its own lowest Ge_N(+3), at this charge or another, in which the host had rearranged further or another defect had formed. That state wasn't taken as a start.", "HSE06": 0.29, "DD-r²SCAN": 0.41, "HISS": 0.61, "r²SCAN": -0.34}, {"member": "Ge_N in wurtzite AlN", "note": "+4 is never the stable charge. +3 is never the stable charge. Its own record has further notes.", "HSE06": 0.74, "DD-r²SCAN": 1.12, "HISS": 1.15, "r²SCAN": 0.08}], "agreement": {"margin": 0.03, "all methods": {"on_each_member's_sign": {"agree": 1, "disagree": 1}, "on_each_pair's_order": {"agree": 1, "disagree": 0}}, "DD-r²SCAN against HSE06": {"on_each_member's_sign": {"agree": 2, "disagree": 0}, "on_each_pair's_order": {"agree": 1, "disagree": 0}, "mean_difference": 0.25, "mean_absolute_difference_as_percent_of_the_mean_size": 48.5, "mean_absolute_difference_in_changes_between_members_as_percent_of_their_mean_size": 57.8}, "HISS against HSE06": {"on_each_member's_sign": {"agree": 2, "disagree": 0}, "on_each_pair's_order": {"agree": 1, "disagree": 0}, "mean_difference": 0.365, "mean_absolute_difference_as_percent_of_the_mean_size": 70.9, "mean_absolute_difference_in_changes_between_members_as_percent_of_their_mean_size": 20.0}, "r²SCAN against HSE06": {"on_each_member's_sign": {"agree": 1, "disagree": 1}, "on_each_pair's_order": {"agree": 1, "disagree": 0}, "mean_difference": -0.645, "mean_absolute_difference_as_percent_of_the_mean_size": 125.2, "mean_absolute_difference_in_changes_between_members_as_percent_of_their_mean_size": 6.7}}}, {"quantity": "the mean of the two charges' relaxation energies, in eV", "methods_and_checks": ["DFT, in supercells of 120 to 224 sites, with the screened hybrid HSE06, r²SCAN with 1/ε∞ of exact exchange (DD-r²SCAN), the middle-range hybrid HISS and plain r²SCAN. Each has its own band edges and its own curves, along the line between the two charges' minima. A small v is a vacancy. These missed their lab check: 20 in HSE06, mostly in GaN, were too large by 0.17 eV on average (53% of their mean), as an offset and not a factor, though changes within a host were good to 28%."], "members": [{"member": "Ge_N in wurtzite GaN", "note": "+4 is never the stable charge. +3 is never the stable charge. Its own record has further notes. In Ge_N(+4), Ge has left its site.", "HSE06": 1.34, "DD-r²SCAN": 1.39, "HISS": 1.53, "r²SCAN": 1.19}, {"member": "Ge_N in wurtzite AlN", "note": "+4 is never the stable charge. +3 is never the stable charge. Its own record has further notes.", "HSE06": 1.39, "DD-r²SCAN": 1.48, "HISS": 1.58, "r²SCAN": 1.24}], "agreement": {"margin": 0.03, "all methods": {"on_each_member's_sign": {"agree": 2, "disagree": 0}, "on_each_pair's_order": {"agree": 1, "disagree": 0}}, "DD-r²SCAN against HSE06": {"on_each_member's_sign": {"agree": 2, "disagree": 0}, "on_each_pair's_order": {"agree": 1, "disagree": 0}, "mean_difference": 0.07, "mean_absolute_difference_as_percent_of_the_mean_size": 5.1, "mean_absolute_difference_in_changes_between_members_as_percent_of_their_mean_size": 80.0}, "HISS against HSE06": {"on_each_member's_sign": {"agree": 2, "disagree": 0}, "on_each_pair's_order": {"agree": 1, "disagree": 0}, "mean_absolute_difference_as_percent_of_the_mean_size": 13.9, "mean_absolute_difference_in_changes_between_members_as_percent_of_their_mean_size": 0.0}, "r²SCAN against HSE06": {"on_each_member's_sign": {"agree": 2, "disagree": 0}, "on_each_pair's_order": {"agree": 1, "disagree": 0}, "mean_difference": -0.15, "mean_absolute_difference_as_percent_of_the_mean_size": 11.0, "mean_absolute_difference_in_changes_between_members_as_percent_of_their_mean_size": 0.0}}}, {"quantity": "the classical barrier to capturing a hole, in eV, where the level is in the gap and the curves give one under 2.5", "methods_and_checks": ["DFT, in supercells of 120 to 224 sites, with the screened hybrid HSE06, r²SCAN with 1/ε∞ of exact exchange (DD-r²SCAN), the middle-range hybrid HISS and plain r²SCAN. Each has its own band edges and its own curves, along the line between the two charges' minima. A small v is a vacancy. These missed their lab check: half of 16 in HSE06 were 0.12 to 2.3 eV where the measured activation energy is under 0.09, so a high one doesn't show that the real capture is slow."], "members": [{"member": "Ge_N in wurtzite GaN", "note": "+4 is never the stable charge. +3 is never the stable charge. Its own record has further notes. In Ge_N(+4), Ge has left its site.", "HISS": 0.08}, {"member": "Ge_N in wurtzite AlN", "note": "+4 is never the stable charge. +3 is never the stable charge. Its own record has further notes. DD-r²SCAN's and HISS's rest on an extended curve.", "HSE06": 0.02, "DD-r²SCAN": 0.01, "HISS": 0.0}]}]}